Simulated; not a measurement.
{"formula": "MgIn2SnO6", "space_group": "R3", "property": "spin–orbit splittings at the band edges", "method": {"name": "r²SCAN with spin–orbit coupling", "program": "dft", "known_error": "In our tests on 11 semiconductors with no atom heavier than tellurium, r²SCAN's split-off energies were typically 5% under the measured ones (in Carrier and Wei, arXiv:cond-mat/0403409), while its gaps are usually too narrow, and its spin splittings have had only one test against measurement (Sakano et al., arXiv:1205.3005)."}, "notes": ["The bands, and so the gap, were made self-consistent with spin–orbit coupling, with no atom moved.", "Coordinates of k are in the reciprocal axes of the conventional cell.", "The remaining notes are on the crystal's structure and ground state.", "The gap in r²SCAN is typically 20 to 30% too narrow, by our tests."], "structure": {"cell": {"a": 5.382, "c": 14.298}, "sites": [["Mg", "3a", 0, 0, 0], ["In", "3a", 0, 0, 0.2148], ["In", "3a", 0, 0, 0.7151], ["Sn", "3a", 0, 0, 0.5041], ["O", "9b", 0.0169, 0.7134, 0.6021], ["O", "9b", 0.0214, 0.3772, 0.7702]], "relaxed_in": "r²SCAN", "starting_structure": "a calculated one from the Alexandria database"}, "values": {"r²SCAN_gap_without_the_coupling_eV": 2.5, "r²SCAN_gap_with_the_coupling_eV": 2.5, "valence_top_at": "near k = (0.32, −0.14, 0.12)", "conduction_bottom_at": "Γ", "valence_spin_splitting_meV": 7, "conduction_spin_splitting_meV": 0, "conduction_spin_splitting_coefficient_α_eV_Å": "under 0.05"}, "ground_state": {"method": "r²SCAN", "program": "dft", "energy_above_hull_meV_per_atom": 19, "magnetic_order": "none"}, "notes_on_the_results": {"notes": ["Without the coupling, neither edge is a threefold level that lies clear of the other bands, so no split-off energy is given.", "Spins at the valence edge: the band's two branches lie 6.9 meV apart. The edge is a valley away from the k-points at which time reversal makes them meet, so it has no linear coefficient.", "Spins at the conduction edge: the band's two branches lie within 1 meV of each other. Near Γ they have no splitting that is linear in k, or one with a coefficient under 0.05 eV Å. The fit gives about 0.006, which is too small to be resolved here."]}, "run_times": {"this_property": ["r²SCAN+SOC single point with band energies (10 atoms, 98 k-points, with a search for the band edges over many further k-points): 15 s on 16 vCPUs (AMD EPYC)."]}}